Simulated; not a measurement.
{"formula": "BaMg3(CO3)4", "space_group": "R32", "property": "phonon spectrum", "method": {"name": "harmonic phonons by finite displacements in r²SCAN", "program": "The DFT code for the forces and phonopy 4.13 for the interpolation, with our own scripts for the force constants and sums", "known_error": "In our tests of r²SCAN on insulators without moments, the highest optical frequency at Γ, without any longitudinal shift, was typically 1.3% from the measured one (91 crystals) and the entropy at 298 K 1.2% (62), with nine in ten within about 6 and 4%, but one soft polar mode was 30% too low."}, "notes": ["The force constants are from frozen waves at 4 distinct wavevectors, on a superlattice that is at least 12 Å across.", "The LO–TO splitting is from Born charges and ε∞ found by perturbation theory with r²SCAN.", "The optical frequencies at Γ are without the shift of the longitudinal modes.", "The sums over the modes are given whether or not the crystal survives to each temperature, and leave out anharmonicity and thermal expansion.", "An instability between the calculated wavevectors could be missed, as could a weak one to a uniform strain.", "The Debye temperature is that of a Debye spectrum with the same mean frequency, and can lie far from the usual one, which rests on the sound waves.", "The dispersion's lines are in the reciprocal axes of the conventional cell, and run from Γ up to the wave that doubles the primitive cell. A point with * is interpolated, which is least sure for the lowest branches, and can make a real mode imaginary. At ζ = 0 the longitudinal modes have their shift for that direction.", "Wavevectors q are in the reciprocal axes of the conventional cell. After ≡ comes the shortest equivalent one.", "The remaining notes are on the crystal's structure and ground state.", "The gap in r²SCAN is typically 20 to 30% too narrow, by our tests."], "values": {"has_imaginary_modes": false, "highest_frequency_cm-1": 1631, "optical_frequencies_at_gamma_cm-1": [24, 75, 75, 132, 132, 151, 164, 164, 164, 178, 202, 220, 220, 230, 230, 244, 261, 261, 277, 278, 278, 287, 295, 296, 296, 320, 320, 360, 364, 364, 390, 390, 405, 688, 688, 706, 706, 707, 722, 733, 733, 851, 866, 866, 880, 1083, 1109, 1109, 1120, 1407, 1407, 1422, 1422, 1433, 1532, 1546, 1546], "highest_longitudinal_frequency_at_gamma_cm-1": 1631, "frequencies_at_zone_boundary_cm-1": {"q = (1/2, 0, 1/2)": [42, 66, 91, 93, 115, 122, 134, 137, 160, 179, 179, 183, 197, 209, 209, 220, 229, 233, 243, 258, 265, 266, 269, 277, 293, 298, 298, 316, 322, 333, 362, 363, 375, 384, 398, 412, 689, 694, 700, 704, 706, 727, 731, 734, 858, 860, 870, 883, 1084, 1112, 1113, 1116, 1410, 1412, 1417, 1444, 1446, 1542, 1557, 1577], "q = (0, 1/2, 1) ≡ (1/2, 1/2, 0)": [60, 84, 99, 111, 118, 148, 148, 152, 152, 162, 178, 200, 202, 208, 214, 225, 234, 244, 248, 253, 258, 261, 275, 294, 297, 301, 310, 312, 328, 341, 345, 364, 371, 381, 383, 412, 693, 695, 697, 702, 706, 730, 732, 733, 851, 866, 870, 882, 1085, 1112, 1113, 1116, 1380, 1392, 1412, 1445, 1491, 1528, 1555, 1621], "q = (0, 0, 3/2) ≡ (0, 1, 1/2)": [79, 92, 92, 105, 129, 129, 143, 143, 172, 172, 178, 198, 198, 214, 227, 228, 228, 250, 250, 264, 264, 266, 280, 298, 298, 305, 314, 319, 319, 350, 352, 352, 365, 384, 404, 404, 689, 689, 699, 708, 708, 730, 733, 733, 857, 857, 872, 880, 1086, 1112, 1114, 1114, 1374, 1381, 1381, 1463, 1463, 1573, 1573, 1601]}, "dispersion_cm-1": {"(ζ, 0, 0)": {"ζ = 0": [0, 0, 0, 24, 75, 80, 133, 133, 151, 164, 164, 165, 178, 202, 220, 226, 230, 233, 244, 261, 266, 277, 278, 284, 287, 295, 296, 296, 320, 352, 360, 364, 365, 390, 405, 464, 687, 688, 706, 706, 707, 722, 733, 734, 851, 866, 867, 880, 1083, 1109, 1111, 1120, 1407, 1422, 1422, 1433, 1462, 1532, 1546, 1631], "ζ = 3/4*": [70, 86, 94, 103, 122, 128, 139, 149, 156, 163, 184, 194, 210, 217, 220, 228, 232, 241, 248, 248, 260, 266, 274, 286, 294, 301, 311, 312, 326, 336, 350, 354, 374, 387, 393, 410, 686, 693, 700, 704, 708, 729, 732, 735, 852, 866, 870, 882, 1085, 1112, 1113, 1116, 1386, 1393, 1398, 1454, 1476, 1532, 1572, 1612], "ζ = 3/2": [60, 84, 99, 111, 118, 148, 148, 152, 152, 162, 178, 200, 202, 208, 214, 225, 234, 244, 248, 253, 258, 261, 275, 294, 297, 301, 310, 312, 328, 341, 345, 364, 371, 381, 383, 412, 693, 695, 697, 702, 706, 730, 732, 733, 851, 866, 870, 882, 1085, 1112, 1113, 1116, 1380, 1392, 1412, 1445, 1491, 1528, 1555, 1621]}, "(ζ, ζ, 0)": {"ζ = 0": [0, 0, 0, 24, 75, 80, 133, 133, 151, 164, 164, 165, 178, 202, 220, 226, 230, 233, 244, 261, 266, 277, 278, 284, 287, 295, 296, 296, 320, 352, 360, 364, 365, 390, 405, 464, 687, 688, 706, 706, 707, 722, 733, 734, 851, 866, 867, 880, 1083, 1109, 1111, 1120, 1407, 1422, 1422, 1433, 1462, 1532, 1546, 1631], "ζ = 1/3*": [52, 72, 85, 102, 119, 125, 143, 151, 158, 166, 177, 191, 203, 203, 216, 225, 231, 239, 241, 258, 259, 264, 277, 290, 291, 302, 303, 316, 319, 335, 347, 365, 369, 384, 398, 423, 692, 694, 701, 702, 705, 728, 733, 733, 851, 866, 869, 881, 1085, 1111, 1113, 1117, 1391, 1397, 1414, 1442, 1484, 1529, 1553, 1624], "ζ = 1/2": [60, 84, 99, 111, 118, 148, 148, 152, 152, 162, 178, 200, 202, 208, 214, 225, 234, 244, 248, 253, 258, 261, 275, 294, 297, 301, 310, 312, 328, 341, 345, 364, 371, 381, 383, 412, 693, 695, 697, 702, 706, 730, 732, 733, 851, 866, 870, 882, 1085, 1112, 1113, 1116, 1380, 1392, 1412, 1445, 1491, 1528, 1555, 1621]}, "(0, 0, ζ)": {"ζ = 0": [0, 0, 0, 47, 75, 75, 133, 133, 151, 164, 164, 165, 184, 220, 220, 221, 230, 230, 248, 261, 261, 278, 278, 279, 287, 296, 296, 308, 320, 320, 364, 364, 390, 390, 405, 442, 687, 687, 706, 706, 707, 722, 733, 733, 863, 866, 866, 890, 1083, 1109, 1109, 1120, 1407, 1407, 1422, 1422, 1433, 1535, 1546, 1546], "ζ = 3/4*": [72, 91, 93, 93, 129, 134, 136, 138, 152, 157, 169, 188, 195, 216, 223, 236, 238, 239, 243, 258, 261, 265, 270, 280, 281, 296, 307, 315, 320, 323, 363, 370, 374, 378, 383, 420, 683, 691, 702, 707, 708, 728, 733, 735, 854, 868, 868, 886, 1085, 1111, 1113, 1116, 1390, 1400, 1402, 1447, 1471, 1526, 1579, 1581], "ζ = 3/2": [79, 92, 92, 105, 129, 129, 143, 143, 172, 172, 178, 198, 198, 214, 227, 228, 228, 250, 250, 264, 264, 266, 280, 298, 298, 305, 314, 319, 319, 350, 352, 352, 365, 384, 404, 404, 689, 689, 699, 708, 708, 730, 733, 733, 857, 857, 872, 880, 1086, 1112, 1114, 1114, 1374, 1381, 1381, 1463, 1463, 1573, 1573, 1601]}}, "density_of_states": {"bin_width_cm-1": 100, "percent_of_modes": [6, 15, 22, 15, 2, 0, 4, 9, 7, 0, 2, 5, 0, 3, 6, 4, 1]}, "mean_frequency_cm-1": 566, "mean_frequency_by_element_cm-1": {"Ba": 114, "Mg": 298, "C": 1020, "O": 520}, "debye_temperature_of_the_mean_frequency_K": 1087, "widest_gap_cm-1": 254, "branch_groups": [{"branches": 36, "range_cm-1": [0, 464], "kinetic_energy_percent": {"O": 60, "Mg": 25}}, {"branches": 5, "range_cm-1": [683, 709], "kinetic_energy_percent": {"O": 92}}, {"branches": 3, "range_cm-1": [722, 735], "kinetic_energy_percent": {"O": 89}}, {"branches": 3, "range_cm-1": [851, 872], "kinetic_energy_percent": {"C": 78, "O": 22}}, {"branches": 1, "range_cm-1": [880, 890], "kinetic_energy_percent": {"C": 77, "O": 23}}, {"branches": 1, "range_cm-1": [1083, 1086], "kinetic_energy_percent": {"O": 100}}, {"branches": 3, "range_cm-1": [1108, 1120], "kinetic_energy_percent": {"O": 97}}, {"branches": 5, "range_cm-1": [1374, 1491], "kinetic_energy_percent": {"C": 71, "O": 29}}, {"branches": 3, "range_cm-1": [1526, 1631], "kinetic_energy_percent": {"C": 72, "O": 28}}], "zero_point_energy_meV_per_atom": 105.3, "vibrational_free_energy_meV_per_atom": {"50 K": 105, "100 K": 104, "200 K": 96, "298 K": 83, "600 K": 11, "1000 K": -132}, "vibrational_entropy_J_per_K_mol_atoms": {"50 K": 1.0, "100 K": 3.9, "200 K": 10.5, "298 K": 16.1, "600 K": 28.7, "1000 K": 39.9}, "isochoric_heat_capacity_J_per_K_mol_atoms": {"50 K": 2.3, "100 K": 6.7, "200 K": 12.3, "298 K": 15.4, "600 K": 20.5, "1000 K": 23.0}, "isochoric_specific_heat_at_298_K_J_per_g_K": 0.685, "mean_on_site_force_constant_N_per_m": {"Ba": 160, "Mg": 145, "C": 908, "O": 405}, "rms_displacement_along_one_axis_at_298_K_Å": {"Ba": 0.094, "Mg": 0.083, "C": 0.08, "O": 0.101}, "rms_displacement_along_one_axis_at_0_K_Å": {"Ba": 0.038, "Mg": 0.052, "C": 0.051, "O": 0.061}, "rms_displacement_by_axis_at_298_K_Å": {"Ba": {"c": 0.099, "perpendicular to c": 0.092}, "Mg": {"c": 0.089, "perpendicular to c": 0.081}, "C": {"c": 0.088, "perpendicular to c": 0.076}, "O": {"c": 0.115, "perpendicular to c": 0.093}}}, "structure": {"cell": {"a": 9.638, "c": 8.128}, "sites": [["Ba", "3a", 0, 0, 0], ["Mg", "9d", 0.5488, 0, 0], ["C", "3b", 0, 0, 0.5], ["C", "9e", 0.4496, 0, 0.5], ["O", "9e", 0.5854, 0, 0.5], ["O", "9e", 0.8659, 0, 0.5], ["O", "18f", 0.0121, 0.2164, 0.2007]], "relaxed_in": "r²SCAN", "starting_structure": "a calculated one from the Alexandria database"}, "ground_state": {"method": "r²SCAN", "program": "dft", "energy_above_hull_meV_per_atom": 36, "magnetic_order": "none"}, "notes_on_the_results": {"notes": ["The zone's boundary is listed only where a wave doubles the cell. The softest mode there has 72% of its kinetic energy on Ba and 21% on O. Ba moves furthest."]}, "run_times": {"this_property": ["r²SCAN single point, 27 runs (20 atoms, 4×4×4 k-mesh): 10 to 23 s each on 4 vCPUs (AMD EPYC), summing to 7.0 min.", "r²SCAN single point, 75 runs (40 atoms, 32 k-points): 7 to 18 s each on 16 vCPUs (AMD EPYC), summing to 16 min.", "r²SCAN DFPT permittivity and Born charges with their ground state (20 atoms, 54 k-points, further k-points of its own for the field's response): 9 s on 16 vCPUs (AMD EPYC).", "phonopy, phonon spectrum and thermal properties from given force constants (20 atoms): 5 s on 4 vCPUs (AMD EPYC).", "phonopy, phonon density of states from given force constants (20 atoms): 3 s on 4 vCPUs (AMD EPYC).", "phonopy, phonon dispersion from given force constants (20 atoms): 2 s on 4 vCPUs (AMD EPYC).", "Together these used 4.9 vCPU-hours."]}}